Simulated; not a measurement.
{"formula": "BaCaTe2", "space_group": "R3m", "property": "relaxed structure and formation energy", "method": {"name": "r²SCAN+rVV10", "program": "dft"}, "notes": ["A learned potential took the relaxation's first steps, and DFT finished it. No distortion of lower symmetry was looked for, except any that an order of spins or orbitals brings, so the crystal may be unstable against one.", "The values with spin–orbit coupling rest on a further run, with no atom moved. All the others leave it out.", "The hull is built from a list of measured and predicted phases of these elements, in the same method. Most of those were relaxed by a learned potential and then loosely by DFT, which in a few left the potential's cell as it was.", "A label such as Te1 counts that element's sites, in the structure's order.", "The formation energy is relative to bcc Ba, fcc Ca and trigonal Te.", "The gap in r²SCAN+rVV10 is typically 20 to 30% too narrow, by our tests.", "With spin–orbit coupling a gap in r²SCAN+rVV10 is usually too narrow, so it needn't be nearer the real one than the gap without."], "caution": "Some of these results are doubtful; see the notes after them.", "values": {"formation_energy_eV_per_atom": -1.94, "energy_above_hull_meV_per_atom": 80, "cohesive_energy_eV_per_atom": 4.3, "band_gap_eV": 1.85, "gap_is_direct": false, "least_direct_gap_eV": 2.36, "density_g_per_cm3": 4.82, "volume_Å3_per_atom": 37.25, "magnetic_order": "none", "formation_energy_with_spin_orbit_eV_per_atom": -1.933, "band_gap_with_spin_orbit_eV": 1.69, "least_direct_gap_with_spin_orbit_eV": 2.2, "dimensions_of_bonding": 3, "is_polar": true, "nearest_neighbours_Å": {"Ca–Te": 3.2, "Ba–Te": 3.46}, "neighbours": {"Ba": "6 Te (3 at 3.46 and 3 at 3.50 Å) [BaTe₆ trigonal prism]", "Ca": "6 Te (3 at 3.20 and 3 at 3.23 Å) [CaTe₆ octahedron]", "Te1": "3 Ca at 3.20 Å and 3 Ba at 3.46 Å", "Te2": "3 Ca at 3.23 Å and 3 Ba at 3.50 Å"}, "lowest_mixture_of_other_formulas": [{"formula": "BaTe", "space_group": "Fm-3m", "share_of_atoms": 0.5, "formation_energy_eV_per_atom": -2.114, "structure_is_from": "the Materials Project"}, {"formula": "CaTe", "space_group": "Fm-3m", "share_of_atoms": 0.5, "formation_energy_eV_per_atom": -1.927, "structure_is_from": "the Materials Project"}], "energy_above_that_mixture_meV_per_atom": 80}, "structure": {"cell": {"a": 4.621, "c": 24.17}, "sites": [["Ba", "3a", 0, 0, 0], ["Ca", "3a", 0, 0, 0.1692], ["Te", "3a", 0, 0, 0.5757], ["Te", "3a", 0, 0, 0.7603]], "relaxed_in": "r²SCAN+rVV10", "before_relaxation": {"source": "a calculated one from the Alexandria database", "space_group": "R3m", "cell": {"a": 4.675, "c": 24.302}, "sites": [["Ba", "3a", 0, 0, 0], ["Ca", "3a", 0, 0, 0.1693], ["Te", "3a", 0, 0, 0.5756], ["Te", "3a", 0, 0, 0.7605]]}}, "notes_on_the_results": {"notes": ["Through its 6 Te, Ba shares a face with 1 Ca, edges with 6 Ba and 3 Ca, and corners with 9 Ca. Through its 6 Te, Ca shares a face with 1 Ba, edges with 3 Ba and 6 Ca, and corners with 9 Ba.", "Another structure of this formula, one from Alexandria in space group R-3m, lies 55 meV per atom below the crystal. That structure has a formation energy of −1.995 eV per atom and 37.2 Å³ per atom, and is listed with 4 atoms in its primitive cell. On its own mesh of k-points, that structure's gap is 1.8 eV in r²SCAN+rVV10.", "No moments survive from a start with parallel spins.", "The band gap is indirect, from Γ to the zone-boundary point k = (0, 0.5, 1). The least direct gap lies at Γ. Here k is in the reciprocal axes of the conventional cell."], "on_the_method": {"known_error": "On compounds with a large volume per atom in our tests, it missed measured formation enthalpies by 0.06 eV per atom and volumes by 1.7% on average. Its competing phases and elements may have used any of our builds. Put on one zero, their energies agreed within 0.13 meV per atom in nine of ten, but about one magnetic run in fifty ended in another state."}}, "run_times": {"relaxation_and_ground_state": ["The learned potential PET-MAD, first guess at the structure, which DFT may not use (4 atoms): 11 s on 4 vCPUs (Intel Xeon).", "r²SCAN+rVV10 single point, 2 runs (4 atoms): 5 s (49 k-points) and 9 s (64 k-points, spin-polarised) on 4 vCPUs (Intel Xeon).", "r²SCAN+rVV10 relaxation, 2 runs (4 atoms): 9 s (256 k-points, 3 steps) and 14 s (64 k-points, 5 steps) on 4 vCPUs (Intel Xeon).", "r²SCAN+rVV10 single point with band energies, 2 runs (4 atoms, 64 k-points): 4 s (bands at 9 k-points) and 11 s (bands at 48 k-points) on 4 vCPUs (Intel Xeon).", "r²SCAN+rVV10+SOC single point with band energies (4 atoms, 49 k-points, bands at 9 k-points): 6 s on 4 vCPUs (Intel Xeon).", "r²SCAN+rVV10+SOC single point with band energies (4 atoms, 49 k-points, with a search for the band edges over many further k-points): 5 s on 16 vCPUs (AMD EPYC).", "Together these used 5.9 vCPU-minutes."]}}